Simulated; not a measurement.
{"formula": "Nb2GaN", "space_group": "P6_3/mmc", "property": "plasma frequency and Fermi velocity", "method": {"name": "r²SCAN", "program": "The DFT code and BoltzTraP2 26.3.1", "known_error": "In our tests on 28 metals, its plasma frequencies missed the measured ones by 13% in the median and were mostly too high, most of all in the magnets Fe and FeSn, at 1.7 and 2.6 times the measured."}, "notes": ["BoltzTraP2 interpolated the bands from 880 irreducible k-points. The sums over the Fermi surface are at 300 K, without spin–orbit coupling. The plasma frequency is Drude's, unscreened. All electrons are taken to have one mean free path λ, which isn't calculated. Correlations that make electrons heavier are left out."], "structure": {"cell": {"a": 2.984, "c": 14.337}, "sites": [["Nb", "4f", "1/3", "2/3", 0.5953], ["Ga", "2c", "1/3", "2/3", 0.25], ["N", "2a", 0, 0, 0]], "relaxed_in": "r²SCAN", "starting_structure": "a calculated one from the Open Quantum Materials Database"}, "values": {"plasma_frequency_eV": 3.04, "rms_fermi_velocity_1e5_m_per_s": 4.19, "resistivity_times_mean_free_path_1e-16_ohm_m2": 23.3, "lowest_plasma_frequency_eV": 2.69, "highest_plasma_frequency_eV": 3.2, "resistivity_times_mean_free_path_along_best_axis_1e-16_ohm_m2": 21.0, "resistivity_times_mean_free_path_along_worst_axis_1e-16_ohm_m2": 29.7}, "ground_state": {"method": "r²SCAN", "program": "dft", "energy_above_hull_meV_per_atom": 82, "magnetic_order": "none"}, "notes_on_the_results": {"notes": ["The plasma frequency is 3.20 eV in the ab plane and 2.69 along c, with a root mean square of 3.04. On their own k-mesh, these sums have 0.28 states per eV and atom at the Fermi level.", "The resistivity times λ is 21.0 × 10⁻¹⁶ Ω m² in the ab plane and 29.7 along c, with a harmonic mean of 23.3."]}, "run_times": {"this_property": ["r²SCAN single point with band energies, 2 runs (8 atoms, 507 k-points): 12 s (bands at 90 k-points) and 13 s (bands at 156 k-points) on 4 vCPUs (AMD EPYC).", "r²SCAN single point with band energies, 5 runs (8 atoms, 507 k-points): from 8 s (bands at 384 k-points) to 12 s (bands at 320 k-points) on 16 vCPUs (AMD EPYC), summing to 48 s.", "BoltzTraP2, band interpolation and Boltzmann transport, 4 runs (8 atoms): from 4 s (7 bands, 90 irreducible k-points) to 9 s (8 bands, 880 irreducible k-points) on 4 vCPUs (Intel Xeon), summing to 23 s.", "Together these used 16 vCPU-minutes."]}}